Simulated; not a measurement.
{"formula": "La6NiGa2", "space_group": "P-62m", "property": "surface energy and work function", "of": {"face": "(1 1 -2 0)", "terminations": ["La, with NiGa2 at 0.74 Å beneath it as cut", "2 La, with La at 0.26 Å beneath it as cut"]}, "method": {"name": "r²SCAN on a slab", "program": "dft", "known_error": "In our r²SCAN tests, work functions were 0.2 eV too low on average and up to 0.7 (37 faces of 16 crystals), and five elements' mean surface energies within 21% of measurement; compounds' are untested."}, "notes": ["The slab has no spin, so any moment that Ni would take up at the face is left out.", "The surface stress is rough: in our test on one face of a metal, it went from 0.8 to 1.9 N/m with the mesh and the thickness.", "The slab's two sides differ, so its energy and stress are their means, and any pair of numbers is in the order of the terminations.", "The slab is bare and stoichiometric. A learned potential (PET-OMat) chose its cut and starting positions, from which r²SCAN relaxed it, with its middle held. A reconstruction may have been missed, and no other thickness was tried."], "values": {"mean_surface_energy_J_per_m2": 0.84, "work_function_eV": [2.84, 3.07], "mean_tensile_surface_stress_averaged_over_directions_N_per_m": 0.8, "outer_atoms_move_out_from_slab_middle_A": [{"La": 0.08}, {"La": -0.1}]}, "structure": {"cell": {"a": 8.653, "c": 3.986}, "sites": [["La", "3f", 0.4148, 0, 0], ["La", "3g", 0.7628, 0, 0.5], ["Ni", "1a", 0, 0, 0], ["Ga", "2d", "1/3", "2/3", 0.5]], "relaxed_in": "r²SCAN", "starting_structure": "a calculated one from the Alexandria database", "slab": {"atoms": 27, "thickness_A": 13.0, "surface_cell": {"a": 3.99, "b": 14.99, "gamma": 90.0}}}, "ground_state": {"method": "r²SCAN", "program": "dft", "energy_above_hull_meV_per_atom": 42, "magnetic_order": "none"}, "notes_on_the_results": {"notes": ["The cut breaks 16.7 La–La (3.56 to 3.70 Å), 10.0 La–Ga (3.28 to 3.38 Å) and 8.4 La–Ni (2.86 to 3.59 Å) bonds per nm², for the two new faces together.", "Another cut of this face gives 0.8 J/m², as the mean of its two sides."]}, "run_times": {"this_property": ["The learned potential PET-OMat, first guess at the structure, which DFT may not use (9 atoms): 12 s on 4 vCPUs (AMD EPYC).", "The learned potential PET-OMat, screening and relaxations of candidate slabs, 3 runs (at most 112 atoms): from 23 s (1 face) to 4.4 min (9 faces) on 16 vCPUs (AMD EPYC), summing to 5.5 min.", "r²SCAN relaxation in a fixed cell, 5 runs (cell with vacuum): from 38 s (18 atoms, 50 k-points, 7 steps) to 3.2 min (36 atoms, 30 k-points, 7 steps) on 16 vCPUs, summing to 9.8 min.", "r²SCAN single point, 6 runs: from 51 s (27 atoms, 49 k-points, cell with vacuum) to 2.6 min (36 atoms, 56 k-points, cell with vacuum) on 16 vCPUs (Intel Xeon), summing to 9.0 min.", "r²SCAN single point, 3 runs (9 atoms): from 75 s (833 k-points) to 3.9 min (882 k-points) on 4 vCPUs (Intel Xeon), summing to 8.9 min.", "Together these used 7.1 vCPU-hours.", "These runs were for 5 cuts of its faces together."]}}